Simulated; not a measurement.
{"formula": "BaCuSi2O6", "space_group": "I4_1/acd", "property": "phonon spectrum", "method": {"name": "harmonic phonons by finite displacements in r²SCAN", "program": "The DFT code for the forces and phonopy 4.13 for the interpolation, with our own scripts for the force constants and sums", "known_error": "In our tests of r²SCAN on magnetic insulators, mostly with a U, the highest optical frequency at Γ, without any longitudinal shift, was typically 1% from the measured one and at worst 35% (17 crystals), and the entropy, which lacks the spins' part, up to 22% too low (4)."}, "notes": ["The force constants are from frozen waves at 3 distinct wavevectors, on a superlattice that is at least 14 Å across.", "The LO–TO splitting is from Born charges and ε∞ found by perturbation theory with PBEsol+U, on the crystal as relaxed in PBEsol+U, with a U of 7 eV on Cu, so the longitudinal modes and the highest frequency are less sure than the rest.", "The optical frequencies at Γ are without the shift of the longitudinal modes.", "The sums over the modes are given whether or not the crystal survives to each temperature, and leave out anharmonicity, thermal expansion and the spins' part.", "An instability between the calculated wavevectors could be missed, as could a weak one to a uniform strain.", "The Debye temperature is that of a Debye spectrum with the same mean frequency, and can lie far from the usual one, which rests on the sound waves.", "The dispersion's lines are in the reciprocal axes of the conventional cell, and run from Γ up to the wave that doubles the primitive cell. A point with * is interpolated, which is least sure for the lowest branches, and can make a real mode imaginary. At ζ = 0 the longitudinal modes have their shift for that direction. Only the lowest and the highest modes are listed, and … stands for the rest.", "Wavevectors q are in the reciprocal axes of the conventional cell.", "The remaining notes are on the crystal's structure and ground state.", "r²SCAN can choose the wrong magnetic order, or give one to a crystal that really has none."], "caution": "The crystal's structure or ground state is in some doubt; see the notes after the results.", "values": {"has_imaginary_modes": false, "highest_frequency_cm-1": 1112, "optical_frequencies_at_gamma_cm-1": [29, 40, 40, 40, 49, 64, 65, 65, 68, 68, 69, 69, 71, 76, 76, 77, 77, 79, 80, 81, 83, 86, 86, 88, 91, 91, 91, 94, 94, 95, 100, 104, 105, 111, 111, 111, 111, 119, 122, 129, 129, 130, 133, 133, 134, 134, 142, 142, 151, 160, 162, 162, 168, 168, 172, 172, 176, 176, 185, 185, 188, 188, 188, 191, 192, 194, 199, 201, 204, 217, 219, 225, 225, 227, 227, 241, 249, 250, 251, 251, 253, 253, 262, 263, 263, 265, 267, 267, 267, 267, 268, 274, 274, 289, 289, 292, 292, 320, 320, 320, 320, 324, 329, 329, 330, 330, 330, 331, 331, 334, 339, 340, 346, 350, 350, 356, 356, 356, 356, 360, 360, 362, 365, 374, 391, 406, 408, 417, 427, 427, 427, 429, 429, 440, 446, 447, 449, 457, 457, 458, 458, 458, 460, 468, 470, 476, 486, 486, 489, 489, 489, 492, 492, 492, 492, 509, 510, 510, 513, 531, 532, 540, 544, 551, 551, 552, 552, 558, 558, 558, 560, 561, 563, 563, 578, 583, 584, 639, 639, 639, 639, 647, 647, 648, 648, 724, 730, 753, 762, 866, 869, 910, 910, 910, 910, 912, 912, 912, 912, 912, 914, 953, 961, 962, 962, 962, 963, 964, 967, 967, 967, 969, 969, 972, 972, 979, 986, 1001, 1001, 1005, 1005, 1015, 1023, 1025, 1054, 1054, 1056, 1057, 1057, 1058, 1066, 1066, 1067, 1067, 1076, 1099, 1099], "highest_longitudinal_frequency_at_gamma_cm-1": 1112, "frequencies_at_zone_boundary_cm-1": {"q = (0, 0, 1)": [21, 21, 31, 31, 34, 34, 52, 52, 56, 56, 61, 61, 64, 64, 74, 74, 74, 74, 77, 77, 82, 82, 85, 85, 86, 86, 88, 88, 96, 96, 97, 97, 101, 101, 105, 105, 105, 105, 116, 116, 121, 121, 123, 123, 132, 132, 135, 135, 137, 137, 152, 152, 157, 157, 160, 160, 176, 176, 177, 177, 184, 184, 187, 187, 187, 187, 190, 190, 199, 199, 211, 211, 219, 219, 222, 222, 229, 229, 244, 244, 251, 251, 252, 252, 253, 253, 265, 265, 267, 267, 268, 268, 269, 269, 272, 272, 287, 287, 296, 296, 316, 316, 323, 323, 327, 327, 329, 329, 330, 330, 332, 332, 340, 340, 342, 342, 349, 349, 356, 356, 356, 356, 360, 360, 363, 363, 381, 381, 407, 407, 423, 423, 428, 428, 428, 428, 442, 442, 449, 449, 449, 449, 459, 459, 466, 466, 469, 469, 482, 482, 483, 483, 488, 488, 492, 492, 497, 497, 509, 509, 512, 512, 532, 532, 542, 542, 547, 547, 553, 553, 557, 557, 560, 560, 565, 565, 579, 579, 584, 584, 639, 639, 640, 640, 641, 641, 653, 653, 731, 731, 758, 758, 867, 867, 910, 910, 910, 910, 910, 910, 913, 913, 913, 913, 958, 958, 960, 960, 961, 961, 965, 965, 966, 966, 968, 968, 977, 977, 982, 982, 1001, 1001, 1005, 1005, 1024, 1024, 1055, 1055, 1056, 1056, 1057, 1057, 1061, 1061, 1071, 1071, 1076, 1076, 1099, 1099], "q = (1/2, 1/2, 0)": [49, 49, 50, 50, 61, 61, 62, 62, 63, 63, 64, 64, 70, 70, 70, 70, 75, 75, 78, 78, 82, 82, 83, 83, 87, 87, 88, 88, 99, 99, 101, 101, 101, 101, 104, 104, 105, 105, 114, 114, 122, 122, 124, 124, 140, 140, 142, 142, 143, 143, 145, 145, 154, 154, 155, 155, 166, 166, 166, 166, 184, 184, 185, 185, 193, 193, 194, 194, 207, 207, 209, 209, 211, 211, 211, 211, 215, 215, 217, 217, 223, 223, 223, 223, 248, 248, 249, 249, 279, 279, 279, 279, 298, 298, 300, 300, 300, 300, 301, 301, 305, 305, 305, 305, 327, 327, 327, 327, 347, 347, 348, 348, 356, 356, 358, 358, 358, 358, 360, 360, 364, 364, 364, 364, 364, 364, 365, 365, 379, 379, 380, 380, 437, 437, 437, 437, 443, 443, 445, 445, 456, 456, 457, 457, 462, 462, 463, 463, 486, 486, 486, 486, 502, 502, 504, 504, 507, 507, 512, 512, 524, 524, 526, 526, 540, 540, 540, 540, 542, 542, 546, 546, 566, 566, 567, 567, 583, 583, 583, 583, 630, 630, 631, 631, 656, 656, 657, 657, 746, 746, 747, 747, 874, 874, 874, 874, 904, 904, 904, 904, 946, 946, 947, 947, 958, 958, 961, 961, 962, 962, 965, 965, 967, 967, 969, 969, 975, 975, 981, 981, 1005, 1005, 1005, 1005, 1031, 1031, 1033, 1033, 1053, 1053, 1054, 1054, 1064, 1064, 1064, 1064, 1097, 1097, 1099, 1099]}, "dispersion_cm-1": {"(ζ, 0, 0)": {"ζ = 0": [0, 0, 0, 29, 40, 40, 41, 49, 64, 65, 65, 68, 68, 69, 69, 71, 76, 76, 77, 78, 79, "…", 1067, 1067, 1075, 1099, 1099, 1112], "ζ = 1/2*": [34, 42, 46, 54, 54, 55, 58, 61, 62, 63, 65, 66, 67, 70, 71, "…", 1065, 1081, 1091, 1092, 1107], "ζ = 1": [21, 21, 31, 31, 34, 34, 52, 52, 56, 56, 61, 61, 64, 64, 74, 74, 74, 74, 77, 77, 82, 82, 85, 85, 86, 86, 88, 88, 96, 96, "…", 1057, 1057, 1061, 1061, 1071, 1071, 1076, 1076, 1099, 1099]}, "(ζ, ζ, 0)": {"ζ = 0": [0, 0, 0, 29, 40, 40, 41, 49, 64, 65, 65, 68, 68, 69, 69, 71, 76, 76, 77, 78, 79, "…", 1067, 1067, 1075, 1099, 1099, 1112], "ζ = 1/4*": [26, 38, 44, 52, 56, 57, 58, 60, 62, 67, 67, 68, 69, 70, 72, "…", 1067, 1073, 1096, 1097, 1111], "ζ = 1/2": [49, 49, 50, 50, 61, 61, 62, 62, 63, 63, 64, 64, 70, 70, 71, 71, 75, 75, 78, 78, 82, 82, 83, 83, 87, 87, 88, 88, 99, 99, "…", 1054, 1054, 1064, 1064, 1064, 1064, 1097, 1097, 1099, 1099]}, "(0, 0, ζ)": {"ζ = 0": [0, 0, 0, 29, 40, 40, 49, 52, 64, 65, 65, 68, 68, 69, 69, 71, 76, 76, 77, 77, 79, 80, "…", 1067, 1067, 1074, 1075, 1099, 1099], "ζ = 1/2*": [17, 17, 23, 33, 37, 40, 40, 53, 57, 57, 62, 68, 68, 70, 71, 73, 73, 74, 76, 81, "…", 1070, 1070, 1075, 1076, 1099, 1099], "ζ = 1": [21, 21, 31, 31, 34, 34, 52, 52, 56, 56, 61, 61, 64, 64, 74, 74, 74, 74, 77, 77, 82, 82, 85, 85, 86, 86, 88, 88, 96, 96, "…", 1057, 1057, 1061, 1061, 1071, 1071, 1076, 1076, 1099, 1099]}}, "density_of_states": {"bin_width_cm-1": 100, "percent_of_modes": [13, 16, 12, 13, 11, 10, 3, 2, 2, 10, 8, 0]}, "mean_frequency_cm-1": 444, "mean_frequency_by_element_cm-1": {"Ba": 89, "Cu": 223, "Si": 588, "O": 491}, "debye_temperature_of_the_mean_frequency_K": 851, "widest_gap_cm-1": 104, "branch_groups": [{"branches": 180, "range_cm-1": [0, 584], "kinetic_energy_percent": {"O": 59, "Si": 14, "Ba": 13, "Cu": 13}}, {"branches": 8, "range_cm-1": [630, 659], "kinetic_energy_percent": {"Si": 62, "O": 38}}, {"branches": 4, "range_cm-1": [724, 762], "kinetic_energy_percent": {"Si": 80, "O": 20}}, {"branches": 28, "range_cm-1": [866, 986], "kinetic_energy_percent": {"O": 64, "Si": 36}}, {"branches": 4, "range_cm-1": [1001, 1005], "kinetic_energy_percent": {"O": 79, "Si": 21}}, {"branches": 16, "range_cm-1": [1015, 1112], "kinetic_energy_percent": {"O": 76, "Si": 24}}], "zero_point_energy_meV_per_atom": 82.5, "vibrational_free_energy_meV_per_atom": {"50 K": 82, "100 K": 80, "200 K": 70, "298 K": 54, "600 K": -29, "1000 K": -192}, "vibrational_entropy_J_per_K_mol_atoms": {"50 K": 2.0, "100 K": 5.8, "200 K": 13.1, "298 K": 19.2, "600 K": 33.0, "1000 K": 44.8}, "isochoric_heat_capacity_J_per_K_mol_atoms": {"50 K": 3.6, "100 K": 7.7, "200 K": 13.5, "298 K": 17.1, "600 K": 22.0, "1000 K": 23.7}, "isochoric_specific_heat_at_298_K_J_per_g_K": 0.485, "mean_on_site_force_constant_N_per_m": {"Ba": 82, "Cu": 245, "Si": 737, "O": 318}, "rms_displacement_along_one_axis_at_298_K_Å": {"Ba": 0.103, "Cu": 0.083, "Si": 0.081, "O": 0.114}, "rms_displacement_along_one_axis_at_0_K_Å": {"Ba": 0.04, "Cu": 0.041, "Si": 0.043, "O": 0.061}, "rms_displacement_by_axis_at_298_K_Å": {"Ba": {"c": 0.1, "perpendicular to c": 0.104}, "Cu": {"c": 0.092, "perpendicular to c": 0.079}, "Si": {"c": 0.098, "perpendicular to c": 0.071}, "O": {"c": 0.123, "perpendicular to c": 0.109}}}, "structure": {"origin_choice": 2, "cell": {"a": 9.97, "c": 22.554}, "sites": [["Ba", "16e", 0.2363, 0, 0.25], ["Cu", "16d", 0, 0.25, 0.0659], ["Si", "32g", 0.0014, 0.0258, 0.8746], ["O", "32g", 0.0326, 0.0593, 0.0667], ["O", "32g", 0.0349, 0.058, 0.6847], ["O", "32g", 0.1268, 0.122, 0.3578]], "relaxed_in": "r²SCAN", "starting_structure": "a measured one from the Crystallography Open Database"}, "ground_state": {"method": "r²SCAN", "program": "dft", "energy_above_hull_meV_per_atom": 0, "magnetic_order": "antiferromagnetic"}, "notes_on_the_results": {"notes": ["The zone's boundary is listed only where a wave doubles the cell. The softest mode there has 48% of its kinetic energy on O, 37% on Ba and 14% on Si, and moves the atoms mostly perpendicular to c. O moves furthest.", "The forces are those of its calculated antiferromagnetic order at 0 K.", "The remaining notes are on the crystal's structure and ground state.", "In rougher runs, whose k-points may differ, another magnetic order lies only 1.5 meV per Cu above the one that is given, and has a gap in r²SCAN that is about 0.3 eV narrower.", "Without a U, the gap in r²SCAN of a compound with moments on an open d shell can be several times too narrow."]}, "run_times": {"this_property": ["r²SCAN single point, 80 runs (spin-polarised): from 70 s (80 atoms, 32 k-points) to 10 min (160 atoms, 16 k-points) on 16 vCPUs, summing to 6.0 h.", "PBEsol+U single point, 3 runs (80 atoms, spin-polarised): from 22 s (9 k-points) to 66 s (32 k-points) on 16 vCPUs (Intel Xeon), summing to 1.9 min.", "PBEsol+U search for the lowest filling of the orbitals (80 atoms, 4 k-points, spin-polarised, light settings): 3.6 min on 4 vCPUs (Intel Xeon).", "PBEsol+U relaxation (80 atoms, 9 k-points, spin-polarised, 6 steps): 22 s on 16 vCPUs (AMD EPYC).", "PBEsol+U single point with band energies, 2 runs (80 atoms, 32 k-points, spin-polarised): 71 s (bands at 48 k-points) and 2.2 min (bands at 29 k-points) on 16 vCPUs.", "PBEsol+U DFPT permittivity and Born charges with their ground state (80 atoms, 16 k-points, further k-points of its own for the field's response, spin-polarised): 6.6 min on 16 vCPUs (Intel Xeon).", "phonopy, phonon spectrum and thermal properties from given force constants (80 atoms): 23 s on 4 vCPUs (AMD EPYC).", "phonopy, phonon density of states from given force constants (80 atoms): 8 s on 4 vCPUs (AMD EPYC).", "phonopy, phonon dispersion from given force constants (80 atoms): 3 s on 4 vCPUs (AMD EPYC).", "Together these used 100 vCPU-hours."]}}